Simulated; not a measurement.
{"formula": "C20H23N3O6S2", "space_group": "P1", "property": "orbital make-up of the electronic states", "method": {"name": "r²SCAN+rVV10, with Löwdin's projections of the states", "program": "our DFT code", "known_error": "In our tests on 61 crystals, our DFT code and VASP agreed within 0.05 eV on a centre and 1 point on a share nine times in ten, but another choice of orbitals often changes a share by 10 to 60% of itself, and typically moves a centre by 0.1 eV, or by 0.3 for an early metal's d and 0.7 for a metal's p."}, "notes": ["Our DFT code projects the states on free atoms' orbitals, made orthogonal by Löwdin's method, and our own script averages over energy, so counts and shares are approximate.", "A shell's centre is the mean energy of the middle 80% of its filled states, over all its element's atoms, and its marks are the means around their 10% and 90% points. Its count includes its share of the bonds, so a formally empty shell has one too.", "What a shell has below the lowest energy that is counted, as in the 2s bands of N, O and F, is left out, so its count can be short.", "Energies are from the valence-band top, and states are counted down to −12 eV. A shell may have gaps between its marks, so its centre is a mean and needn't be a level. Weight in a distant band can pull a mark far out, and the centre too.", "The shares of the highest filled and the lowest empty state are means over any states that are degenerate with them. Those within 0.3 eV can differ, since a flatter band nearby can outweigh that state.", "The rest of the states lies in shells that aren't named, such as most elements' outer s, or in no orbital, as between the atoms."], "caution": "The crystal's structure or ground state is in some doubt; see the notes after the results.", "structure": {"cell": {"a": 7.448, "b": 7.794, "c": 9.884, "alpha": 105.81, "beta": 108.42, "gamma": 95.32}, "sites": [["C", "1a", 0, 0, 0], ["C", "1a", 0.0096, 0.4853, 0.6884], ["C", "1a", 0.1237, 0.0075, 0.2576], ["C", "1a", 0.1596, 0.0502, 0.1369], ["C", "1a", 0.1801, 0.5723, 0.3877], ["C", "1a", 0.2183, 0.5795, 0.1447], ["C", "1a", 0.3465, 0.1401, 0.1581], ["C", "1a", 0.4008, 0.1742, 0.0464], ["C", "1a", 0.5814, 0.2655, 0.0619], ["C", "1a", 0.6079, 0.7808, 0.0892], ["C", "1a", 0.6324, 0.3153, 0.5986], ["C", "1a", 0.635, 0.2944, 0.9458], ["C", "1a", 0.6783, 0.503, 0.636], ["C", "1a", 0.7777, 0.2131, 0.6046], ["C", "1a", 0.8222, 0.3894, 0.9913], ["C", "1a", 0.8246, 0.9141, 0.9881], ["C", "1a", 0.8685, 0.5902, 0.6811], ["C", "1a", 0.9187, 0.4384, 0.147], ["C", "1a", 0.9453, 0.9215, 0.2398], ["C", "1a", 0.9691, 0.2968, 0.6501], ["H", "1a", 0.01, 0.03, 0.9017], ["H", "1a", 0.084, 0.2204, 0.6549], ["H", "1a", 0.0785, 0.6287, 0.4386], ["H", "1a", 0.1509, 0.6631, 0.0779], ["H", "1a", 0.1678, 0.9544, 0.61], ["H", "1a", 0.2101, 0.4494, 0.4175], ["H", "1a", 0.2376, 0.0383, 0.3659], ["H", "1a", 0.2395, 0.4572, 0.0699], ["H", "1a", 0.313, 0.6733, 0.4324], ["H", "1a", 0.2995, 0.126, 0.9307], ["H", "1a", 0.3569, 0.6579, 0.2265], ["H", "1a", 0.3889, 0.9722, 0.6415], ["H", "1a", 0.4524, 0.1788, 0.2715], ["H", "1a", 0.4843, 0.2472, 0.5667], ["H", "1a", 0.4983, 0.8125, 0.0018], ["H", "1a", 0.5343, 0.2447, 0.8309], ["H", "1a", 0.5672, 0.5836, 0.6322], ["H", "1a", 0.5863, 0.8288, 0.1958], ["H", "1a", 0.6022, 0.6343, 0.0563], ["H", "1a", 0.7002, 0.8768, 0.8853], ["H", "1a", 0.8881, 0.4232, 0.9166], ["H", "1a", 0.9064, 0.7354, 0.7079], ["H", "1a", 0.9132, 0.8884, 0.3305], ["O", "1a", 0.2442, 0.7428, 0.7624], ["O", "1a", 0.2816, 0.0349, 0.6202], ["O", "1a", 0.336, 0.4859, 0.7549], ["O", "1a", 0.5552, 0.9189, 0.4068], ["O", "1a", 0.6473, 0.9364, 0.6695], ["O", "1a", 0.8856, 0.9024, 0.5474], ["N", "1a", 0.0994, 0.5319, 0.2258], ["N", "1a", 0.2103, 0.5774, 0.7386], ["N", "1a", 0.7972, 0.8746, 0.1062], ["S", "1a", 0.7114, 0.9719, 0.5523], ["S", "1a", 0.7727, 0.3629, 0.2348]], "relaxed_in": "r²SCAN+rVV10", "starting_structure": "a measured one from the Crystallography Open Database"}, "values": {"filled_shells": {"C 2p": {"electrons_per_atom": 2.8, "centre_eV": -5.91, "lower_mark_eV": -9.6, "upper_mark_eV": -2.5}, "H 1s": {"electrons_per_atom": 0.6, "centre_eV": -6.7, "lower_mark_eV": -9.8, "upper_mark_eV": -4.5}, "O 2p": {"electrons_per_atom": 4.7, "centre_eV": -4.46, "lower_mark_eV": -8.9, "upper_mark_eV": -2.3}, "N 2p": {"electrons_per_atom": 2.4, "centre_eV": -7.13, "lower_mark_eV": -9.6, "upper_mark_eV": -1.9}, "S 3p": {"electrons_per_atom": 2.6, "centre_eV": -5.04, "lower_mark_eV": -8.8, "upper_mark_eV": -1.9}}, "shares_within_0.3_eV_of_the_valence_band_top_percent": {"C 2p": 69, "N 2p": 23, "H 1s": 5, "S 3p": 1, "the rest": 1}, "shares_within_0.3_eV_of_the_conduction_band_bottom_percent": {"O 2p": 42, "C 2p": 29, "N 2p": 26, "H 1s": 1, "the rest": 3}, "shares_of_the_highest_filled_state_percent": {"C 2p": 68, "N 2p": 24, "H 1s": 5, "S 3p": 1, "the rest": 1}, "shares_of_the_lowest_empty_state_percent": {"O 2p": 41, "C 2p": 30, "N 2p": 26, "H 1s": 1, "the rest": 3}}, "ground_state": {"method": "r²SCAN+rVV10", "program": "our DFT code", "energy_above_hull_meV_per_atom": 264, "magnetic_order": "none"}, "notes_on_the_results": {"notes": ["The remaining notes are on the crystal's structure and ground state.", "In our tests on crystals of molecules, so narrow a gap in r²SCAN+rVV10 was typically 25 to 40% narrower than HSE06's, which may itself be too narrow."]}, "run_times": {"this_property": ["Our DFT code, r²SCAN+rVV10 single point with density of states (54 atoms, 80 k-points, 448-point k-mesh for the density of states): 4.6 min on 16 vCPUs (AMD EPYC)."]}}